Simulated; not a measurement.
{"formula": "BaSi2As2", "space_group": "P4_2mc", "property": "spin–orbit splittings at the band edges", "method": {"name": "r²SCAN with spin–orbit coupling", "program": "dft", "known_error": "In our tests on 11 semiconductors with no atom heavier than tellurium, r²SCAN's split-off energies were typically 5% under the measured ones (in Carrier and Wei, arXiv:cond-mat/0403409), while its gaps are usually too narrow, and its spin splittings have had only one test against measurement (Sakano et al., arXiv:1205.3005)."}, "notes": ["The bands, and so the gap, were made self-consistent with spin–orbit coupling, with no atom moved."], "caution": "The crystal's structure or ground state is in some doubt; see the notes after the results.", "structure": {"cell": {"a": 7.672, "c": 8.476}, "sites": [["Ba", "2a", 0, 0, 0], ["Ba", "2c", 0, 0.5, 0.026], ["Si", "4e", 0.163, 0.5, 0.6036], ["Si", "4e", 0.3374, 0.5, 0.3701], ["As", "8f", 0.2339, 0.2526, 0.755]], "relaxed_in": "r²SCAN+rVV10", "starting_structure": "a guess, made by putting other elements into another crystal's structure, and relaxing or resizing it with learned potentials"}, "values": {"r²SCAN_gap_without_the_coupling_eV": 0.52, "r²SCAN_gap_with_the_coupling_eV": 0.53, "valence_top_at": "Γ", "conduction_bottom_at": "R", "valence_spin_splitting_meV": 0, "valence_spin_splitting_coefficient_α_eV_Å": "under 0.05", "conduction_spin_splitting_meV": 0, "conduction_spin_splitting_coefficient_α_eV_Å": 0.06}, "ground_state": {"method": "r²SCAN+rVV10", "program": "dft", "energy_above_hull_meV_per_atom": 1, "magnetic_order": "none"}, "notes_on_the_results": {"notes": ["Without the coupling, neither edge is a threefold level that lies clear of the other bands, so no split-off energy is given.", "Spins at the valence edge: the band's two branches lie within 1 meV of each other. Near Γ they have no splitting that is linear in k, or one with a coefficient under 0.05 eV Å. The fit gives about 0.024, which is too small to be resolved here.", "Spins at the conduction edge: the band's two branches lie within 1 meV of each other. Near R they part by 2αk, with a linear coefficient α of 0.06 eV Å along [0 1 0] and next to nothing across it. The spins keep mostly to one axis, along [1 0 0]. Their component along it makes up 94% of their squared length, with each direction of k weighted by its splitting squared. The points that are equivalent to it, or nearly, have other axes, and over them all the share is 50%. Rashba's pattern makes up 25% of the spins' squared length, with the same weights.", "The remaining notes are on the crystal's structure and ground state.", "In r²SCAN+rVV10, a gap as narrow as this crystal's is often half the real one, or less."]}, "run_times": {"this_property": ["r²SCAN single point, 2 runs (20 atoms): 17 s (3×3×3 k-mesh) and 33 s (5×5×5 k-mesh) on 4 vCPUs (AMD EPYC).", "r²SCAN single point with band energies, 2 runs (20 atoms, 48 k-points): 17 s (bands at 17 k-points) and 26 s (bands at 54 k-points) on 16 vCPUs (AMD EPYC).", "r²SCAN single point with band energies (20 atoms, 48 k-points, bands at 10 k-points): 28 s on 4 vCPUs (AMD EPYC).", "r²SCAN+SOC single point with band energies (20 atoms, 36 k-points, with a search for the band edges over many further k-points): 1.7 min on 16 vCPUs (AMD EPYC).", "Together these used 44 vCPU-minutes."]}}